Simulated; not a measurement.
{"formula": "K2VO2F3", "space_group": "Pnma", "property": "band gap under pressure", "method": {"name": "r²SCAN, from cells of slightly less and more volume with the shape and atoms relaxed, at 0 K", "program": "dft", "known_error": "In our tests of r²SCAN on nine mostly stiff crystals without moments, the gap's dE/d ln V was on average 1.0 eV from the measured one and its dE/dP 7 meV per GPa, though a soft crystal's error per GPa can be many times that."}, "notes": ["The remaining notes are on the crystal's structure and ground state.", "In a chromate or an alkali metal's vanadate, the gap in r²SCAN can be too wide, as four were by 15 to 23% in our tests."], "caution": "Some of these results are doubtful; see the notes after them.", "values": {"gap_slope_with_pressure_meV_per_GPa": 0.5, "gap_slope_with_log_volume_eV": -0.02, "least_direct_gap_slope_with_log_volume_eV": -0.02, "hydrostatic_bulk_modulus_GPa": 39.0}, "structure": {"cell": {"a": 7.301, "b": 5.643, "c": 11.335}, "sites": [["K", "4c", 0.0273, 0.25, 0.2147], ["K", "4c", 0.3128, 0.25, 0.9113], ["V", "4c", 0.2973, 0.25, 0.5713], ["O", "8d", 0.1758, 0.0226, 0.6137], ["F", "4a", 0, 0, 0], ["F", "4c", 0.2273, 0.25, 0.4105], ["F", "4c", 0.4677, 0.25, 0.6934]], "relaxed_in": "r²SCAN", "starting_structure": "a calculated one from the Materials Project"}, "ground_state": {"method": "r²SCAN", "program": "dft", "energy_above_hull_meV_per_atom": 0, "band_gap_eV": 3.41, "magnetic_order": "none"}, "notes_on_the_results": {"notes": ["With 2% less and more volume (steps of 0.02 in ln V), and the shape and atoms relaxed, the pressure changes by +0.83 and −0.73 GPa, which is a bulk modulus of 39.0 GPa. Each 1% of volume changes a by 0.42%, b by 0.34% and c by 0.25%.", "The r²SCAN gap changes by +1 meV when squeezed and by 0 meV when stretched, so dE/d ln V is −0.02 eV and dE/dP is 0.5 meV per GPa.", "The gap stays direct, so the least direct gap has nearly the same slope.", "A slope of under 1 eV in the volume is within the method's error, so even its sign is unsure."]}, "run_times": {"this_property": ["r²SCAN relaxation in a fixed cell, 8 runs (32 atoms, 80 k-points): from 23 s (2 steps) to 51 s (5 steps) on 16 vCPUs (Intel Xeon), summing to 5.1 min.", "r²SCAN single point with band energies, 3 runs (32 atoms, 24 k-points, bands at 28 k-points): 19 to 28 s each on 16 vCPUs (Intel Xeon), summing to 68 s.", "Together these used 1.7 vCPU-hours."]}}